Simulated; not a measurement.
{"formula": "Ca2Cu[B(OH)4]2(OH)4", "space_group": "P-1", "property": "electronic permittivity and Born charges", "method": {"name": "HSE06 perturbation theory, with the ions held, on the structure from r²SCAN, in its magnetic order", "program": "dft", "known_error": "In our tests of HSE06 on 15 magnetic insulators, beside four in which it gave no value or didn't finish, the electronic permittivity was typically 6% from the measured one, and no crystal's mean error was much over 10%, except in two compounds of Eu, whose values were 20 and 51% too high, but no tested crystal was molecular or hydrogen-bonded."}, "notes": ["The indices and the reflectance, at normal incidence, hold well below the gap and above the vibrations, and the polarisability is by Clausius and Mossotti's relation. A single permittivity is a mean over directions, and the single index and the reflectance follow from the mean electronic permittivity. The principal indices are listed lowest first, and the birefringence is their spread.", "Tensors have x along a and y in the plane of a and b, and a Born tensor is that of the atom at its site's listed position, with a row for each direction of the field. An element's sites are numbered in the structure's order.", "The remaining notes are on the crystal's structure and ground state.", "A real form can lie above another if it is made at high pressure or temperature. DFT can also misrank two forms, as r²SCAN puts rutile above anatase, and hcp Co above bcc.", "r²SCAN can choose the wrong magnetic order, or give one to a crystal that really has none."], "caution": "Some of these results are doubtful; see the notes after them.", "values": {"electronic_permittivity": 2.54, "refractive_index": 1.59, "principal_refractive_indices": [1.565, 1.605, 1.609], "birefringence": 0.044, "reflectance_below_the_gap": 0.052, "electronic_polarisability_Å3_per_formula_unit": 19.6, "electronic_permittivity_tensor": [[2.58, 0, -0.02], [0, 2.58, -0.02], [-0.02, -0.02, 2.45]], "born_charges_e": [{"site": "Ca", "mean": 2.34, "tensor": [[2.23, 0.08, -0.12], [0.12, 2.4, -0.01], [-0.06, -0.07, 2.4]]}, {"site": "Cu", "mean": 1.61, "tensor": [[2.0, 0, -0.18], [-0.07, 1.92, -0.19], [-0.12, -0.12, 0.91]]}, {"site": "H1", "mean": 0.61, "tensor": [[0.46, 0.25, -0.07], [0.24, 0.93, -0.26], [-0.07, -0.25, 0.44]]}, {"site": "H2", "mean": 0.59, "tensor": [[0.32, -0.01, 0.07], [-0.04, 0.44, 0.25], [-0.03, 0.25, 1.02]]}, {"site": "H3", "mean": 0.57, "tensor": [[0.74, -0.31, 0], [-0.33, 0.58, 0.01], [-0.06, 0.05, 0.4]]}, {"site": "H4", "mean": 0.38, "tensor": [[0.48, 0.06, 0], [0.02, 0.3, -0.04], [-0.01, -0.03, 0.36]]}, {"site": "H5", "mean": 0.35, "tensor": [[0.41, 0, 0.07], [0, 0.3, -0.01], [0.04, 0.02, 0.34]]}, {"site": "H6", "mean": 0.45, "tensor": [[0.42, -0.09, 0.07], [-0.11, 0.39, -0.01], [0.09, -0.01, 0.54]]}, {"site": "B", "mean": 2.23, "tensor": [[2.3, 0.01, -0.01], [0.05, 2.12, 0.1], [0.05, 0.06, 2.27]]}, {"site": "O1", "mean": -1.48, "tensor": [[-1.28, -0.08, 0.19], [-0.01, -1.39, 0.16], [0.16, 0.19, -1.76]]}, {"site": "O2", "mean": -1.49, "tensor": [[-1.51, -0.13, -0.46], [-0.17, -1.36, -0.13], [-0.39, -0.11, -1.6]]}, {"site": "O3", "mean": -1.3, "tensor": [[-1.12, 0.12, 0.1], [0.14, -1.55, -0.03], [0.07, 0, -1.25]]}, {"site": "O4", "mean": -1.37, "tensor": [[-1.61, -0.18, -0.02], [-0.13, -1.18, 0.13], [0.03, 0.07, -1.32]]}, {"site": "O5", "mean": -1.39, "tensor": [[-1.32, -0.02, 0.08], [-0.05, -1.73, 0.04], [0.12, 0, -1.12]]}, {"site": "O6", "mean": -1.31, "tensor": [[-1.52, 0.31, 0.19], [0.3, -1.2, -0.11], [0.12, -0.11, -1.19]]}]}, "measured": ["Measured: refractive index 1.608 (henmilite, at 589 nm, middle principal value).", "Measured: refractive index 1.585 (henmilite, at 589 nm, least principal value)."], "structure": {"cell": {"a": 5.666, "b": 5.692, "c": 8.032, "alpha": 83.28, "beta": 70.84, "gamma": 89.14}, "sites": [["Ca", "2i", 0.2235, 0.4957, 0.7619], ["Cu", "1a", 0, 0, 0], ["H", "2i", 0.0489, 0.0452, 0.6285], ["H", "2i", 0.2029, 0.2277, 0.1759], ["H", "2i", 0.1928, 0.636, 0.3794], ["H", "2i", 0.3021, 0.7091, 0.0417], ["H", "2i", 0.4391, 0.06, 0.8983], ["H", "2i", 0.4819, -0.0044, 0.3835], ["B", "2i", 0.2499, 0.2824, 0.4095], ["O", "2i", 0.1038, 0.2119, 0.5969], ["O", "2i", 0.0948, 0.2432, 0.2981], ["O", "2i", 0.1453, 0.6932, 0.0205], ["O", "2i", 0.3153, 0.1735, 0.9475], ["O", "2i", 0.3246, 0.5328, 0.3954], ["O", "2i", 0.4896, 0.1638, 0.3494]], "relaxed_in": "r²SCAN", "starting_structure": "a measured one from the Crystallography Open Database"}, "ground_state": {"method": "r²SCAN", "program": "dft", "energy_above_hull_meV_per_atom": 7, "magnetic_order": "antiferromagnetic"}, "notes_on_the_results": {"notes": ["The structure's stability wasn't tested in HSE06. In r²SCAN a vibration at Γ is imaginary, at 297i cm⁻¹.", "The remaining notes are on the crystal's structure and ground state.", "The crystal lies 7 meV per atom above another structure of this formula, a measured one (COD 1565024) in space group P-1 too but with its atoms arranged differently.", "Without a U, the gap in r²SCAN of a compound with moments on an open d shell can be several times too narrow."]}, "run_times": {"this_property": ["HSE06 single point (58 atoms, 12 k-points, spin-polarised): 38 s on 16 vCPUs (AMD EPYC).", "HSE06 DFPT permittivity and Born charges with their ground state (58 atoms, 12 k-points, further k-points of its own for the field's response, spin-polarised): 8.7 min on 32 vCPUs (AMD EPYC).", "Together these used 4.8 vCPU-hours."]}}